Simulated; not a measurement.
{"formula": "C10H20Cl2N4Pd", "space_group": "P2_1/c", "property": "spin–orbit splittings at the band edges", "method": {"name": "r²SCAN with spin–orbit coupling", "program": "dft", "known_error": "In our tests on 11 semiconductors with no atom heavier than tellurium, r²SCAN's split-off energies were typically 5% under the measured ones (in Carrier and Wei, arXiv:cond-mat/0403409), while its gaps are usually too narrow, and its spin splittings have had only one test against measurement (Sakano et al., arXiv:1205.3005)."}, "notes": ["The bands, and so the gap, were made self-consistent with spin–orbit coupling, with no atom moved.", "The crystal has an inversion, which with time reversal keeps every level twofold, so no band's spins are split.", "Coordinates of k are in the reciprocal axes of the conventional cell.", "The remaining notes are on the crystal's structure and ground state.", "In a crystal of molecules, the gap in r²SCAN+rVV10 was typically 35 to 45% narrower than by G₀W₀ in our tests."], "values": {"r²SCAN_gap_without_the_coupling_eV": 2.31, "r²SCAN_gap_with_the_coupling_eV": 2.31, "valence_top_at": "Γ", "conduction_bottom_at": "near k = (0.15, 0, 0.15)", "valence_spin_splitting_meV": 0, "valence_spin_splitting_coefficient_α_eV_Å": 0, "conduction_spin_splitting_meV": 0, "conduction_spin_splitting_coefficient_α_eV_Å": 0}, "structure": {"cell": {"a": 7.761, "b": 8.443, "c": 11.653, "beta": 118.14}, "sites": [["N", "4e", 0.1492, 0.0949, 0.1808], ["N", "4e", 0.2711, 0.1777, 0.8115], ["H", "4e", 0.0647, 0.1121, 0.3845], ["H", "4e", 0.1312, 0.6108, 0.774], ["H", "4e", 0.1343, 0.1793, 0.6121], ["H", "4e", 0.2778, 0.0122, 0.4962], ["H", "4e", 0.2672, 0.5544, 0.3735], ["H", "4e", 0.2646, 0.5375, 0.2206], ["H", "4e", 0.2966, 0.1814, 0.9959], ["H", "4e", 0.3697, 0.5434, 0.8238], ["H", "4e", 0.4836, 0.0011, 0.8658], ["H", "4e", 0.4874, 0.2202, 0.4817], ["Pd", "2a", 0, 0, 0], ["C", "4e", 0.1836, 0.2465, 0.1977], ["C", "4e", 0.2209, 0.5043, 0.7974], ["C", "4e", 0.2163, 0.0859, 0.4089], ["C", "4e", 0.3244, 0.0121, 0.8182], ["C", "4e", 0.3292, 0.2397, 0.434], ["Cl", "4e", 0.2113, 0.7142, 0.5659]], "relaxed_in": "r²SCAN+rVV10", "starting_structure": "a measured one from the Crystallography Open Database"}, "ground_state": {"method": "r²SCAN+rVV10", "program": "dft", "energy_above_hull_meV_per_atom": 161, "magnetic_order": "none"}, "notes_on_the_results": {"notes": ["Without the coupling, neither edge is a threefold level that lies clear of the other bands, so no split-off energy is given."]}, "run_times": {"this_property": ["r²SCAN single point, 2 runs (74 atoms): 11 s (18 k-points) and 23 s (60 k-points) on 16 vCPUs (Intel Xeon).", "r²SCAN single point with band energies, 2 runs (74 atoms, 18 k-points): 10 s (bands at 21 k-points) and 14 s (bands at 69 k-points) on 16 vCPUs (AMD EPYC).", "r²SCAN+SOC single point with band energies (74 atoms, 18 k-points, with a search for the band edges over many further k-points): 54 s on 16 vCPUs (Intel Xeon).", "Together these used 30 vCPU-minutes."]}}